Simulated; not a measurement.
{"formula": "Ag2S", "space_group": "Cmcm", "property": "orbital make-up of the electronic states", "method": {"name": "r²SCAN, with Löwdin's projections of the states", "program": "our DFT code", "known_error": "In our tests on 61 crystals, our DFT code and VASP agreed within 0.05 eV on a centre and 1 point on a share nine times in ten, but another choice of orbitals often changes a share by 10 to 60% of itself, and typically moves a centre by 0.1 eV, or by 0.3 for an early metal's d and 0.7 for a metal's p."}, "notes": ["Our DFT code projects the states on free atoms' orbitals, made orthogonal by Löwdin's method, and our own script averages over energy, so counts and shares are approximate.", "A shell's centre is the mean energy of the middle 80% of its filled states, over all its element's atoms, and its marks are the means around their 10% and 90% points. Its count includes its share of the bonds, so a formally empty shell has one too.", "Energies are from the valence-band top, and states are counted down to −12 eV, or −17 for S 3p. A shell may have gaps between its marks, so its centre is a mean and needn't be a level. Weight in a distant band can pull a mark far out, and the centre too.", "The shares of the highest filled and the lowest empty state are means over any states that are degenerate with them. Those within 0.3 eV can differ, since a flatter band nearby can outweigh that state.", "The remaining notes are on the crystal's structure and ground state.", "r²SCAN puts Cu's and Ag's filled d levels too high, so such a compound's gap is typically 0.6 to 1.1 eV too narrow, and can close."], "caution": "Some of these results are doubtful; see the notes after them.", "values": {"filled_shells": {"Ag 4d": {"electrons_per_atom": 9.8, "centre_eV": -3.54, "lower_mark_eV": -4.9, "upper_mark_eV": -2.1}, "S 3p": {"electrons_per_atom": 4.9, "centre_eV": -3.08, "lower_mark_eV": -5.6, "upper_mark_eV": -0.5}}, "shares_within_0.3_eV_of_the_valence_band_top_percent": {"S 3p": 56, "Ag 4d": 35, "the rest": 9}, "shares_within_0.3_eV_of_the_conduction_band_bottom_percent": {"S 3p": 16, "Ag 4d": 13, "the rest": 71}, "shares_of_the_highest_filled_state_percent": {"S 3p": 57, "Ag 4d": 37, "the rest": 6}, "shares_of_the_lowest_empty_state_percent": {"Ag 4d": 10, "S 3p": 9, "the rest": 82}}, "structure": {"cell": {"a": 4.76, "b": 6.963, "c": 7.379}, "sites": [["Ag", "4a", 0, 0, 0], ["Ag", "4c", 0, 0.387, 0.25], ["S", "4c", 0, 0.7751, 0.25]], "relaxed_in": "r²SCAN", "starting_structure": "a measured one from the Crystallography Open Database"}, "ground_state": {"method": "r²SCAN", "program": "our DFT code", "energy_above_hull_meV_per_atom": 0, "magnetic_order": "none"}, "notes_on_the_results": {"notes": ["The rest of the states lies in shells that aren't named, such as most elements' outer s, or in no orbital, as between the atoms. At the conduction-band bottom it is so large that the named shells are a poor description. Most metals' empty p shells aren't projected on, so their neighbours' counts and shares take in part of that weight.", "The remaining notes are on the crystal's structure and ground state.", "Its volume ends 8% larger than in the measured structure from which it began, which is beyond the usual error.", "The crystal's relaxation began in space group P2_1/c with 12 atoms in the primitive cell, and ended within 0.03 Å of the higher symmetry of space group Cmcm.", "Only estimates put some other structures of this formula higher, so one may still be lower. They rest partly on a stored DFT result in our DFT code's r²SCAN+rVV10, shifted by a fit to the scale of our DFT code's r²SCAN, and partly on a structure that a learned potential relaxed, and DFT didn't."]}, "run_times": {"this_property": ["Our DFT code, r²SCAN single point with density of states (6 atoms, 196 k-points, 1,568-point k-mesh for the density of states): 8 s on 16 vCPUs (AMD EPYC)."]}}